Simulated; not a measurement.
{"formula": "K2CrO4", "space_group": "Pnma", "property": "relaxed structure and ground state", "method": {"name": "revPBE+D3", "program": "dft", "in_general": "The crystal is relaxed with density functional theory in a plane-wave PAW code, using revPBE+D3, with spin. That is revPBE, a GGA functional, with the D3(BJ) correction for dispersion forces. DFT starts from a learned potential's guess (PET-MAD or PET-OMat) where that lies near the starting structure, and from the starting structure too where the guess goes far. A few collinear magnetic orders are tried wherever a moment survives, and the relaxation keeps the starting symmetry unless such an order lowers it. All this is at 0 K, for perfectly ordered crystals, without zero-point energy, spin–orbit coupling or a Hubbard U."}, "values": {"volume_Å3_per_atom": 17.28, "density_g_per_cm3": 2.67, "formation_energy_eV_per_atom": -2.022, "band_gap_eV": 2.99, "least_direct_gap_eV": 2.99, "magnetic_order": "none"}, "structure": {"cell": {"a": 7.726, "b": 5.965, "c": 10.5}, "sites": [["K", "4c", 0.0111, 0.25, 0.198], ["K", "4c", 0.3346, 0.25, 0.9151], ["Cr", "4c", 0.2712, 0.25, 0.5789], ["O", "4c", 0.1978, 0.25, 0.43], ["O", "4c", 0.4849, 0.25, 0.5802], ["O", "8d", 0.1973, 0.0235, 0.6524]], "relaxed_in": "revPBE+D3", "starting_structure": "a measured one from the Crystallography Open Database", "before_relaxation": {"space_group": "Pnma", "cell": {"a": 7.663, "b": 5.922, "c": 10.388}, "sites": [["K", "4c", 0.0111, 0.25, 0.1998], ["K", "4c", 0.3346, 0.25, 0.9145], ["Cr", "4c", 0.271, 0.25, 0.5794], ["O", "4c", 0.1976, 0.25, 0.43], ["O", "4c", 0.4845, 0.25, 0.58], ["O", "8d", 0.1978, 0.0233, 0.6529]]}}, "measured": ["Measured at an unlisted temperature: a = 7.663 Å, b = 5.922 Å and c = 10.388 Å (McGinnety, Acta Crystallographica B, 1972; COD 9007570). The relaxed volume is 2.6% larger. In the measured cell, the relaxed fractional coordinates put every atom within 0.02 Å of its measured place."], "notes_on_the_results": {"notes": ["Relaxed K₂CrO₄: space group Pnma, 28 atoms in the primitive cell, 17.28 Å³ per atom, 2.67 g/cm³", "Neighbours: K1 has 9 O at 2.77 to 3.23 Å. K2 has 10 O at 2.70 to 3.25 Å [1 more O at 3.70 Å]. Cr has 4 O (1 at 1.65 and 3 at 1.66 Å) [CrO₄ tetrahedron]. O1 has 1 Cr at 1.66 Å and 5 K at 2.77 to 3.24 Å. O2 has 1 Cr at 1.65 Å and 4 K (1 at 2.70, 1 at 2.93 and 2 at 3.23 Å). O3 has 1 Cr at 1.66 Å and 5 K at 2.78 to 3.25 Å. The shortest K–Cr distance is 3.37 Å and K–K 3.88 Å.", "Formation energy: −2.022 eV per atom, from bcc K (space group Im-3m), antiferromagnetic bcc Cr (space group Im-3m) and O₂ molecules.", "Magnetism: no moments survive from a start with parallel spins.", "Band gap (revPBE+D3): 2.99 eV, direct, at Γ."]}, "run_times": {"this_calculation": ["The learned potential PET-OMat, first guess at the structure, which DFT may not use (28 atoms): 11 s on 4 vCPUs (AMD EPYC).", "revPBE+D3 single point, 2 runs (28 atoms): 16 s (80 k-points) and 33 s (24 k-points, spin-polarised) on 4 vCPUs (Intel Xeon).", "revPBE+D3 relaxation (28 atoms, 24 k-points, 6 steps): 54 s on 4 vCPUs (Intel Xeon).", "revPBE+D3 single point with band energies (28 atoms, 24 k-points, bands at 57 k-points): 11 s on 16 vCPUs (Intel Xeon).", "revPBE+D3 single point with band energies (28 atoms, 24 k-points, bands at 15 k-points): 14 s on 4 vCPUs (Intel Xeon).", "s-dftd3, D3 dispersion energies at several volumes (28 atoms): 1 s on 4 vCPUs (AMD EPYC).", "Together these used 12 vCPU-minutes."]}}